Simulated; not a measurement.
{"formula": "HfZr3S8", "space_group": "R-3m", "property": "dielectric response", "method": {"name": "r²SCAN perturbation theory for the field, and r²SCAN+rVV10 finite displacements for the vibrations, at 0 K", "program": "dft"}, "notes": ["In our tests on crystals that have gaps under 1.5 eV and no Pb or Bi, the electronic permittivity was up to 40% off.", "The indices and the reflectance, at normal incidence, hold well below the gap and above the vibrations, and the polarisability is by Clausius and Mossotti's relation. A single permittivity is a mean over directions, and the single index and the reflectance follow from the mean electronic permittivity. The principal indices are listed lowest first, and the birefringence is their spread.", "Tensors have x along a and y in the plane of a and b, and a Born tensor is that of the atom at its site's listed position, with a row for each direction of the field. An element's sites are numbered in the structure's order.", "The listed frequencies are harmonic, at Γ and transverse, with each degenerate set given once. Stability away from Γ wasn't calculated.", "The values leave out spin–orbit coupling.", "The remaining notes are on the crystal's structure and ground state.", "The gap in r²SCAN+rVV10 is typically 20 to 30% too narrow, by our tests."], "caution": "Some of these results are doubtful; see the notes after them.", "structure": {"cell": {"a": 7.334, "c": 18.008}, "sites": [["Hf", "3a", 0, 0, 0], ["Zr", "9e", 0.5, 0, 0], ["S", "6c", 0, 0, 0.2533], ["S", "18h", 0.1653, 0.8347, 0.0798]], "relaxed_in": "r²SCAN+rVV10", "starting_structure": "a calculated one from the Alexandria database"}, "values": {"static_permittivity": 29.1, "electronic_permittivity": 7.64, "ionic_permittivity": 21.4, "refractive_index": 2.76, "principal_refractive_indices": [2.141, 3.028, 3.028], "birefringence": 0.887, "reflectance_below_the_gap": 0.22, "electronic_polarisability_Å3_per_formula_unit": 46.0, "static_permittivity_tensor": [[41.0, 0, 0], [0, 41.0, 0], [0, 0, 5.25]], "electronic_permittivity_tensor": [[9.17, 0, 0], [0, 9.17, 0], [0, 0, 4.58]], "born_charges_e": [{"site": "Hf", "mean": 4.93, "tensor": [[6.47, 0, 0], [0, 6.47, 0], [0, 0, 1.83]]}, {"site": "Zr", "mean": 5.22, "tensor": [[6.81, 0, 0], [0, 6.85, -0.04], [0, -0.02, 1.99]]}, {"site": "S1", "mean": -2.59, "tensor": [[-3.4, 0, 0], [0, -3.4, 0], [0, 0, -0.98]]}, {"site": "S2", "mean": -2.57, "tensor": [[-3.34, -0.03, 0], [-0.03, -3.38, 0], [0.01, -0.01, -0.98]]}], "infrared_active_frequencies_cm-1": [56, 61, 95, 158, 176, 188, 205, 261, 264, 319, 321, 330], "permittivity_that_each_adds": [0.0, 0.11, 0.01, 19.7, 1.32, 0.0, 0.0, 0.0, 0.02, 0.03, 0.18, 0.03], "other_optical_frequencies_cm-1": [103, 210, 242, 244, 257, 273, 273, 325, 330, 332], "highest_polar_longitudinal_frequency_cm-1": 345}, "ground_state": {"method": "r²SCAN+rVV10", "program": "dft", "energy_above_hull_meV_per_atom": 8, "magnetic_order": "none"}, "notes_on_the_results": {"notes": ["The least direct gap is only 1.16 eV in r²SCAN+rVV10, whose gaps are usually too narrow, so the electronic permittivity and the figures that grow with it may be too large. In our tests r²SCAN's ε∞ was 7% above measurement in GaAs, but 29% in Cu₂O, whose band edge has d states.", "Of the 21.4 that the ions add to the mean permittivity, 19.7 comes from the vibration at 158 cm⁻¹ (kinetic energy 61% S, 28% Zr and 11% Hf). The lowest vibration that adds 0.1 or more is at 61 cm⁻¹ (84% Zr and 15% S), and adds 0.11. The polar vibrations' mean frequency, weighted by what each adds and taken over inverse squares, is 157 cm⁻¹.", "The lowest optical vibration's kinetic energy is 61% Hf, 27% Zr and 12% S, and the highest one's 100% S.", "The structure's symmetry forbids piezoelectricity.", "The remaining notes are on the crystal's structure and ground state.", "The crystal's relaxation began in space group C2/m with 12 atoms in the primitive cell, and ended within 0.03 Å of the higher symmetry of space group R-3m."], "on_the_method": {"known_error": "In our tests against measurements, in r²SCAN, electronic permittivities over 5, in transition metals' compounds, were typically 16% too high (12 crystals), and static ones from 20 to 40 were 16% off (20, mostly measured at room temperature)."}}, "run_times": {"this_property": ["r²SCAN+rVV10 finite-difference Γ-point phonons with their ground state (12 atoms, 72 k-points): 1.8 min on 16 vCPUs (AMD EPYC).", "r²SCAN DFPT permittivity and Born charges with their ground state (12 atoms, 72 k-points, 6×6×6 k-mesh for the density and further k-points of its own for the field's response): 76 s on 16 vCPUs (AMD EPYC).", "Together these used 49 vCPU-minutes."]}}